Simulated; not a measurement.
{"formula": "VCr2Mn", "space_group": "F-43m", "property": "plasma frequency and Fermi velocity", "method": {"name": "r²SCAN", "program": "The DFT code and BoltzTraP2 26.3.1", "known_error": "In our tests on 28 metals, its plasma frequencies missed the measured ones by 13% in the median and were mostly too high, most of all in the magnets Fe and FeSn, at 1.7 and 2.6 times the measured."}, "notes": ["BoltzTraP2 interpolated the bands from 145 irreducible k-points. The sums over the Fermi surface are at 300 K, without spin–orbit coupling. The plasma frequency is Drude's, unscreened. All electrons are taken to have one mean free path λ, which isn't calculated. Correlations that make electrons heavier are left out.", "These are the figures of the magnetic order that is given, and can change much with that order.", "The remaining notes are on the crystal's structure and ground state.", "r²SCAN puts the magnetic metals Cr, Fe and Co too low in energy beside many of their compounds, so one that has been made can seem unstable, most of all where that element is among its competing phases.", "r²SCAN can give a metal moments that are too large, or that the real one lacks, and can choose the wrong order.", "r²SCAN's large moments on Cr made several metals' volumes over 5% too large in our tests."], "structure": {"cell": {"a": 5.944}, "sites": [["V", "4a", 0, 0, 0], ["Cr", "4b", 0.5, 0.5, 0.5], ["Cr", "4c", 0.25, 0.25, 0.25], ["Mn", "4d", 0.75, 0.75, 0.75]], "relaxed_in": "r²SCAN", "starting_structure": "a calculated one from the Open Quantum Materials Database"}, "values": {"plasma_frequency_eV": 2.49, "rms_fermi_velocity_1e5_m_per_s": 4.19, "resistivity_times_mean_free_path_1e-16_ohm_m2": 35.8, "spin_polarisation_of_current_percent": 70}, "ground_state": {"method": "r²SCAN", "program": "dft", "energy_above_hull_meV_per_atom": 30, "magnetic_order": "ferrimagnetic"}, "notes_on_the_results": {"notes": ["The mean plasma frequency is 2.29 eV for the majority spin and 0.97 eV for the minority spin, which add in squares. In these sums the two spins have 0.12 and 0.05 states per eV and atom, with root-mean-square velocities of 4.61 and 2.98 × 10⁵ m/s. With one relaxation time, the current's spin polarisation is 70%, in favour of the majority spin."]}, "run_times": {"this_property": ["r²SCAN single point with band energies, 3 runs (4 atoms, 16×16×16 k-mesh, spin-polarised): from 20 s (bands at 56 k-points) to 30 s (bands at 320 k-points) on 4 vCPUs (AMD EPYC), summing to 70 s.", "BoltzTraP2, band interpolation and Boltzmann transport, 2 runs (4 atoms, 8 bands): 10 s (56 irreducible k-points) and 10 s (145 irreducible k-points) on 4 vCPUs (Intel Xeon).", "Together these used 6.0 vCPU-minutes."]}}